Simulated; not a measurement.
{"series": "CCCC(C)O*, on the clean faces of conductors", "what_changes": "the face", "about": "These values are gathered from the members' own records, and the series may have further members that aren't given here. A pair of members is compared in the methods that have both. The methods disagree on it if two put it in opposite orders, each by more than any stated margin, and it's otherwise too close to tell if one is within that margin. Signs are counted likewise. A percentage is null where the mean size is within the margin. Agreement between methods doesn't show that they're right.", "quantities": [{"quantity": "the energy of 5 CH4(g) + H2O(g) → CCCC(C)O* + 11 H2(g), in eV", "methods_and_checks": ["Plane-wave PAW DFT. rev-vdW-DF2 made the structures and vibrations, from starts that learned potentials proposed, and r²SCAN+rVV10, optB88-vdW and RPBE are single points on those structures. optB88-vdW is close kin to rev-vdW-DF2, so their agreement shows little, and RPBE has no dispersion, so it binds large fragments too weakly. A star marks what is adsorbed. Each fragment is alone in its cell on a clean face, where a film that grows is crowded and rough. Energies are electronic, with no zero-point energy unless they say so. Against 9 binding energies of H, O and small molecules on Ru, Rh and Ir, derived from measurements, the mean absolute error was 0.33 eV (29% of the mean size) in rev-vdW-DF2, 0.49 (43%) in r²SCAN+rVV10, 0.33 (29%) in optB88-vdW and 0.29 (25%) in RPBE. In rev-vdW-DF2, all of them were too strong. RPBE's error is mostly that of NH₃ and two alkanes, which it binds too weakly or not at all. In rev-vdW-DF2, 7 differences between them of over 0.2 eV (0.61 on average) were 25% off, and 100% had the right sign. So rev-vdW-DF2 missed our pass mark (0.2 eV and 25%, with differences under 50% off and 85% right in sign). Trends between faces are barely tested. No measured case had a halogen, a precursor or a large ligand, or was on Mo or a compound. No measured case had B, Si, P, a bare cluster or a C–C scission, and the error in an energy of formation grows with each atom."], "members": [{"member": "η₂-CuAl(001)", "note": "It moves an atom of the slab by 0.96 Å, so it doesn't simply lie on the face as that was cut.", "rev-vdW-DF2": 8.81, "r²SCAN+rVV10": 9.93, "optB88-vdW": 8.43, "RPBE": 10.53}, {"member": "θ-CuAl₂(001)", "note": "It moves an atom of the slab by 0.77 Å, so it doesn't simply lie on the face as that was cut.", "rev-vdW-DF2": 7.96, "r²SCAN+rVV10": 8.85, "optB88-vdW": 7.6, "RPBE": 9.42}, {"member": "θ-CuAl₂(101)", "rev-vdW-DF2": 9.0, "r²SCAN+rVV10": 9.83, "optB88-vdW": 8.77, "RPBE": 10.81}], "agreement": {"margin": 0.05, "all methods but RPBE": {"on_each_member's_sign": {"agree": 3, "disagree": 0}, "on_each_pair's_order": {"agree": 2, "disagree": 1}}, "all methods": {"on_each_member's_sign": {"agree": 3, "disagree": 0}, "on_each_pair's_order": {"agree": 2, "disagree": 1}}, "r²SCAN+rVV10 against rev-vdW-DF2": {"on_each_member's_sign": {"agree": 3, "disagree": 0}, "on_each_pair's_order": {"agree": 2, "disagree": 1}, "mean_difference": 0.947, "mean_absolute_difference_as_percent_of_the_mean_size": 11.0, "mean_absolute_difference_in_changes_between_members_as_percent_of_their_mean_size": 27.9}, "optB88-vdW against rev-vdW-DF2": {"on_each_member's_sign": {"agree": 3, "disagree": 0}, "on_each_pair's_order": {"agree": 3, "disagree": 0}, "mean_difference": -0.323, "mean_absolute_difference_as_percent_of_the_mean_size": 3.8, "mean_absolute_difference_in_changes_between_members_as_percent_of_their_mean_size": 14.4}, "RPBE against rev-vdW-DF2": {"on_each_member's_sign": {"agree": 3, "disagree": 0}, "on_each_pair's_order": {"agree": 3, "disagree": 0}, "mean_difference": 1.66, "mean_absolute_difference_as_percent_of_the_mean_size": 19.4, "mean_absolute_difference_in_changes_between_members_as_percent_of_their_mean_size": 33.7}}}]}